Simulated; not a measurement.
{"property": "formation energy and charge levels of a defect in a 2D semiconductor or insulator", "host": "monolayer MoSe₂ (2H)", "formula": "MoSe2", "defect": "a vacancy on a site of Mo", "symbol": "v_Mo", "series": ["Atoms on a site of Mo, in monolayer MoSe₂, with what is put in changing", "Monolayers with a vacancy on the site of a cation, with the host changing"], "method": "Plane-wave PAW DFT in our DFT code, on a free-standing monolayer that repeats only in its plane, with no symmetry and no vibrations. r²SCAN+rVV10 made 104 rough relaxations in a cell of 48 sites at one k-point, from different sites, remade bonds, random moves and net spins, and from the lowest neutral shapes among 120 relaxations in the learned potential PET-MAD and in another. r²SCAN+rVV10 relaxed the lowest few at each charge in the main cell of 108 sites at Γ, and HSE06, which has no dispersion here, relaxed the lowest few of those, and each charge's shape at the next. r²SCAN+rVV10 also tried HSE06's lowest. rev-vdW-DF2 relaxed only r²SCAN+rVV10's lowest, or failing that HSE06's. Each of these three functionals has its own lattice, which is held. Forces were brought under 0.025 eV/Å. The charges from −2 to +2 were tried. The screened hybrid is a single point on HSE06's structure. It is r²SCAN with a share of exact exchange that follows the sheet's calculated screening, from 6% at short range to 100% at long range. Spin–orbit coupling is only in the values that name it, which are single points with any moment along the normal. Each listed charge's lowest state in the main cell was tested by our DFT code's search for lower electronic states. A charged cell is corrected to a lone defect by our own form of the dielectric-slab correction (after Komsa and others, Phys. Rev. X 4, 031044), with r²SCAN+rVV10's static polarisabilities and the far atoms' potentials.", "lab_check_and_known_error": "This kind missed its lab check for levels, sites and ionisation energies, and passed it for the type of doping. The levels were measured by tunnelling in Mo and W dichalcogenides on substrates, while these sheets are free, and are themselves uncertain by 0.1 to 0.35 eV. With spin–orbit shifts added, HSE06's one-electron levels missed 21 measured depths by 0.30 eV on average (14% of the gap, against a mark of 10%), mostly by being shallower, and ordered 87% of clearly different pairs rightly. Its charge transition levels missed 12 by 0.29 eV (15%), the screened hybrid's by 0.27 (14%), and both ordered only 55% rightly. HSE06 had the measured type of doping in 24 of 26 cases, and the site, shape or spin in 10 of 14, some of them measured on thicker crystals, and two hosts' ionisation energies missed by 3% on average. Before doubtful measurements were set aside those were 25 of 29, 10 of 15 and, for three hosts, 6%. No formation energy was checked against a measurement. In r²SCAN+rVV10, and mostly in Mo and W dichalcogenides, a cell about twice as large moved formation energies and levels by 0.02 eV on average (under 1% of the mean energy or gap), though a shallow carrier's can move by 0.2. In that functional VASP repeated 49 formation energies to 0.02 eV on average (0.7% of their mean size), and 99 levels to under 0.01 eV (0.3% of the gap). In 59 cases from across this kind, a search with three times the starts found an HSE06 state that was over 0.1 eV lower (4% of a typical gap) at 10 of 195 charges, by up to 0.85 eV, though at none in a Mo or W dichalcogenide.", "definitions": "A defect counts as named while its guests stay near their sites and no other atom leaves its own by most of a bond. Other defects of the same atoms, such as swaps, weren't searched in full. Charge transition levels are thermodynamic, between the lowest shapes and spins found at each charge, and include the weakly screened energy of charging a sheet in vacuum. Of the band gaps, only the screened hybrid's and G₀W₀'s have that energy too, so a level just beyond another method's edge (a negative depth) can be inside a free sheet's gap. The screened hybrid's depths can be a few tenths of an eV too large, as its gap is mostly wider than G₀W₀'s and lacks spin–orbit coupling. A substrate or a dielectric would narrow the gap, and make donors and acceptors shallower. A carrier spreads over the cell if its mean weight on the outer half of the atoms is over 60% of that on all. A charge that is only such a carrier isn't counted, and a method that doesn't hold a charge has no value for its levels. A defect that is positive at mid-gap acts as a donor, and one that is negative as an acceptor, while a neutral one may still be a deep trap. There two charges are given where a level lies within 0.1 eV, and a neutral defect's spread carrier counts as given up. The screening length is 2π times the in-plane polarisability. One-electron levels are Kohn–Sham eigenvalues above that method's valence band, aligned by the far atoms with no charge correction. They're among the ten bands on either side of the last filled one, less those that spread over the cell. Without spin or spin–orbit coupling each holds two electrons. HSE06's solid reservoirs have r²SCAN+rVV10's cells, which are scaled to its own minimum unless they hold layers, chains or molecules. In a limit that is rich in one of the host's elements, the monolayer sets the other's, and no further compound is considered. A method in which the monolayer is unstable against its elements has no such limits. Heights count from the bent sheet, and nearest atoms are in Å from the defect's middle, with z along the normal. Moments are Hirshfeld's. A small v is a vacancy.", "notes": ["v_Mo(-2) is counted, in r²SCAN+rVV10 and the runs that start from it, with a net spin of 2 μB and another shape. There: A site of Mo is empty, and around it Se–Se is 3.16 (×2), 3.19 (×2), 3.31 and 3.39 (×4) Å, against 3.30 Å in the perfect sheet.", "v_Mo(-2) has opposed moments in HSE06, which favours them, so it may be a broken-symmetry stand-in for the true spin state. Its largest moment is 0.7 μB there, and 0.4 in r²SCAN+rVV10.", "In HSE06 the level to the charge +2 lies well inside the valence band, and isn't listed.", "In the screened hybrid the charge -2 is stable over less than 0.15 eV, which is within the method's error."], "host_values": {"lattice_constants_Å": {"HSE06": [3.281], "r²SCAN+rVV10": [3.304], "rev-vdW-DF2": [3.304]}, "bonds_in_HSE06_Å": {"Mo–Se": [2.51]}, "band_gap_eV": {"HSE06": 1.98, "screened hybrid": 2.44, "r²SCAN+rVV10": 1.57, "rev-vdW-DF2": 1.49, "r²SCAN+rVV10 with spin–orbit coupling": 1.46, "G₀W₀ from r²SCAN, on HSE06's structure": 2.18}, "valence_band_from_the_vacuum_eV": {"HSE06": -5.72, "screened hybrid": -5.99, "r²SCAN+rVV10": -5.58, "rev-vdW-DF2": -5.53, "r²SCAN+rVV10 with spin–orbit coupling": -5.48}, "static_screening_length_in_r²SCAN+rVV10_Å": 49.5, "carriers_trapped_by_the_perfect_sheet": {"about": "In the same cells and methods, the sheet with no defect was searched for a pair of holes or of electrons that traps itself, from joined atoms and broken bonds, and in HSE06 for a single carrier, from a few distortions. A positive depth means that they are lower trapped than in the band, and a negative one that the state is metastable. No barrier to trapping was calculated, and none of this was checked against a measurement.", "states": [{"carriers": "an electron", "structure_in_HSE06": "No bond is made or broken. The largest moment is 0.53 μB, on Mo.", "transition": "(0/-1)", "below_the_conduction_band_eV": {"HSE06": -0.29, "screened hybrid": -0.07}}]}, "formation_energy_eV_per_formula_unit": {"HSE06": -2.31, "r²SCAN+rVV10": -2.05, "rev-vdW-DF2": -1.85}}, "formation_energy_when_neutral_eV": {"from bcc Mo": {"HSE06": 6.6, "r²SCAN+rVV10": 6.13, "rev-vdW-DF2": 5.86}, "Mo-rich": {"HSE06": 6.6, "r²SCAN+rVV10": 6.13, "rev-vdW-DF2": 5.86}, "Se-rich": {"HSE06": 4.3, "r²SCAN+rVV10": 4.09, "rev-vdW-DF2": 4.02}}, "charge_with_the_Fermi_level_at_mid_gap": {"HSE06": "0 or -1", "screened hybrid": "0 or -1", "r²SCAN+rVV10": "0 or -1", "rev-vdW-DF2": "0"}, "charges_stable_within_the_gap": {"HSE06": [1, 0, -1], "screened hybrid": [1, 0, -1, -2]}, "charge_transition_levels": [{"transition": "(+1/0)", "from_the_vacuum_eV": {"HSE06": -5.54, "screened hybrid": -5.53, "r²SCAN+rVV10": -5.53, "rev-vdW-DF2": -5.48, "r²SCAN+rVV10 with spin–orbit coupling": -5.52}, "above_the_valence_band_eV": {"HSE06": 0.19, "screened hybrid": 0.45, "r²SCAN+rVV10": 0.05, "rev-vdW-DF2": 0.05, "r²SCAN+rVV10 with spin–orbit coupling": -0.04}, "below_the_conduction_band_eV": {"HSE06": 1.79, "screened hybrid": 1.98, "r²SCAN+rVV10": 1.52, "rev-vdW-DF2": 1.44, "r²SCAN+rVV10 with spin–orbit coupling": 1.5}}, {"transition": "(0/-1)", "from_the_vacuum_eV": {"HSE06": -4.73, "screened hybrid": -4.73, "r²SCAN+rVV10": -4.75, "rev-vdW-DF2": -4.69, "r²SCAN+rVV10 with spin–orbit coupling": -4.73}, "above_the_valence_band_eV": {"HSE06": 1.0, "screened hybrid": 1.26, "r²SCAN+rVV10": 0.83, "rev-vdW-DF2": 0.85, "r²SCAN+rVV10 with spin–orbit coupling": 0.75}, "below_the_conduction_band_eV": {"HSE06": 0.98, "screened hybrid": 1.18, "r²SCAN+rVV10": 0.74, "rev-vdW-DF2": 0.65, "r²SCAN+rVV10 with spin–orbit coupling": 0.72}}, {"transition": "(-1/-2)", "caution": "Some of these results are doubtful; see the notes after them.", "from_the_vacuum_eV": {"HSE06": -3.74, "screened hybrid": -3.59, "r²SCAN+rVV10": -3.7, "rev-vdW-DF2": -3.82, "r²SCAN+rVV10 with spin–orbit coupling": -3.7}, "above_the_valence_band_eV": {"HSE06": 1.98, "screened hybrid": 2.39, "r²SCAN+rVV10": 1.88, "rev-vdW-DF2": 1.71, "r²SCAN+rVV10 with spin–orbit coupling": 1.78}, "below_the_conduction_band_eV": {"HSE06": -0.01, "screened hybrid": 0.04, "r²SCAN+rVV10": -0.31, "rev-vdW-DF2": -0.22, "r²SCAN+rVV10 with spin–orbit coupling": -0.32}, "notes_on_the_results": {"caution": ["In the screened hybrid the perfect sheet's own level for trapped electrons is deeper than this one or within 0.2 eV of it, so in this step the defect holds them little better, if at all. At the charge -2, r²SCAN+rVV10 has another shape or spin than HSE06, and rev-vdW-DF2 starts from that."]}}], "agreement_of_the_methods": "HSE06, r²SCAN+rVV10 and rev-vdW-DF2 agree on the sign of the formation energy from the elements, and span 0.74 eV, or 11% of the largest. HSE06, screened hybrid, r²SCAN+rVV10 and rev-vdW-DF2 agree on its charge at mid-gap, though a level lies close to there. From the vacuum, the 4 functionals' (+1/0) levels span 0.06 eV, or 3% of HSE06's gap. From the vacuum, the 4 functionals' (0/-1) levels span 0.06 eV, or 3% of HSE06's gap. From the vacuum, the 4 functionals' (-1/-2) levels span 0.23 eV, or 12% of HSE06's gap.", "states": [{"charge": 1, "method": "HSE06", "net_spin_μB": 3, "structure": "A site of Mo is empty, and around it Se–Se is 3.16, 3.18 (×4) and 3.30 (×4) Å, against 3.28 and 3.30 Å in the perfect sheet.", "largest_moments_μB": ["Se 0.40", "Se 0.39", "Se 0.39", "Mo 0.39", "Mo 0.38", "Se 0.36", "Se 0.36"], "one_electron_levels_in_the_gap_eV": {"HSE06": ["0.07: up, filled, 68% on Mo, 32% on Se", "0.86: up, empty, 64% on Mo, 36% on Se", "0.92: up, empty, 66% on Mo, 34% on Se", "0.87: down, empty, 56% on Mo, 44% on Se", "0.91 (×2): down, empty, 68% on Se, 32% on Mo", "1.12: down, empty, 90% on Se, 10% on Mo", "1.22: down, empty, 64% on Mo, 36% on Se"], "r²SCAN+rVV10 with spin–orbit coupling": ["0.05: filled", "0.39 (×2): empty", "0.44 (×2): empty", "0.51: empty", "0.56: empty", "0.72: empty"]}, "charge_correction_eV": 0.69, "nearest_atoms": ["Se 0.03 1.84 -1.58", "Se 1.61 -0.90 -1.58", "Se 0.03 1.86 1.60", "Se 1.63 -0.90 1.60", "Se -1.68 -0.97 1.57", "Se -1.70 -0.98 -1.61", "Mo -1.60 2.86 0.00", "Mo 1.67 -2.82 0.00", "Mo 3.33 0.03 0.01", "Mo 1.69 2.87 0.00", "Mo -3.35 -0.05 -0.01", "Mo -1.72 -2.88 -0.01"], "next_states_found": [{"higher_by_eV": {"HSE06": 0.09}, "net_spin_μB": 3, "structure": "A site of Mo is empty, and around it Se–Se is 2.38, 3.15 (×4), 3.18 (×2) and 3.42 (×2) Å, against 3.28 and 3.30 Å in the perfect sheet. Of the host's atoms, these have drawn together: Se–Se from 3.30 to 2.38 Å."}, {"higher_by_eV": {"HSE06": 0.13}, "net_spin_μB": 1, "structure": "A site of Mo is empty, and around it Se–Se is 3.14, 3.18 (×4) and 3.31 (×4) Å, against 3.28 and 3.30 Å in the perfect sheet. Its moments are opposed (a broken-symmetry state), so this isn't a true gap between multiplets."}]}, {"charge": 0, "method": "HSE06", "net_spin_μB": 4, "structure": "A site of Mo is empty, and around it Se–Se is 3.16 (×2), 3.19 (×4), 3.20 and 3.32 (×2) Å, against 3.28 and 3.30 Å in the perfect sheet.", "largest_moments_μB": ["Se 0.43", "Se 0.43", "Mo 0.41", "Mo 0.41", "Se 0.38", "Se 0.38", "Se 0.38"], "one_electron_levels_in_the_gap_eV": {"HSE06": ["0.20 (×2): up, filled, 64% on Mo, 36% on Se", "1.05: up, empty, 64% on Mo, 36% on Se", "1.09: down, empty, 90% on Se, 10% on Mo", "1.15: down, empty, 51% on Mo, 49% on Se", "1.20: down, empty, 65% on Mo, 35% on Se", "1.33: down, empty, 90% on Se, 10% on Mo", "1.48: down, empty, 62% on Mo, 38% on Se"], "r²SCAN+rVV10 with spin–orbit coupling": ["0.15: filled", "0.21: filled", "0.56 (×2): empty", "0.69: empty", "0.76 (×2): empty", "0.97: empty"]}, "nearest_atoms": ["Se 1.56 -0.90 1.58", "Se 1.56 -0.90 -1.59", "Se 0.03 1.90 -1.58", "Se -1.63 -0.98 1.58", "Se -1.63 -0.98 -1.58", "Se 0.03 1.90 1.58", "Mo 1.63 -2.86 0.00", "Mo 3.29 0.02 0.00", "Mo -3.31 -0.07 0.00", "Mo -1.59 2.90 0.00", "Mo 1.69 2.91 0.00", "Mo -1.68 -2.91 0.00"], "next_states_found": [{"higher_by_eV": {"HSE06": 0.09}, "net_spin_μB": 2, "structure": "A site of Mo is empty, and around it Se–Se is 3.14 (×2), 3.17 (×2), 3.20, 3.25 (×2) and 3.29 (×2) Å, against 3.28 and 3.30 Å in the perfect sheet. Its moments are opposed (a broken-symmetry state), so this isn't a true gap between multiplets."}]}, {"charge": -1, "method": "HSE06", "net_spin_μB": 5, "structure": "A site of Mo is empty, and around it Se–Se is 3.15 (×3) and 3.22 (×6) Å, against 3.28 and 3.30 Å in the perfect sheet.", "largest_moments_μB": ["Se 0.40", "Se 0.40", "Se 0.40", "Se 0.40", "Se 0.40", "Se 0.40", "Mo 0.38"], "one_electron_levels_in_the_gap_eV": {"HSE06": ["0.03 (×2): up, filled, 90% on Se, 10% on Mo", "0.34: up, filled, 65% on Mo, 35% on Se", "0.38 (×2): up, filled, 60% on Mo, 40% on Se", "1.85: up, empty, 78% on Mo, 22% on Se", "1.40 (×2): down, empty, 89% on Se, 11% on Mo", "1.50 (×2): down, empty, 60% on Mo, 40% on Se", "1.64: down, empty, 64% on Mo, 36% on Se"], "r²SCAN+rVV10 with spin–orbit coupling": ["0.05 (×2): filled", "0.29: filled", "0.35 (×2): filled", "0.86 (×2): empty", "0.99: empty", "1.03: empty", "1.12: empty", "1.40: empty"]}, "charge_correction_eV": 0.74, "nearest_atoms": ["Se 0.00 1.86 -1.57", "Se 1.61 -0.93 1.57", "Se 1.61 -0.93 -1.57", "Se -1.61 -0.93 1.57", "Se -1.61 -0.93 -1.57", "Se 0.00 1.86 1.57", "Mo 1.68 -2.88 0.00", "Mo -1.65 2.89 0.00", "Mo 3.33 -0.02 0.00", "Mo -3.33 -0.02 0.00", "Mo -1.68 -2.88 0.00", "Mo 1.65 2.90 0.00"], "next_states_found": [{"higher_by_eV": {"HSE06": 0.14}, "net_spin_μB": 1, "structure": "A site of Mo is empty, and around it Se–Se is 2.32, 3.14 (×4), 3.27 (×2) and 3.54 (×2) Å, against 3.28 and 3.30 Å in the perfect sheet. Of the host's atoms, these have drawn together: Se–Se from 3.30 to 2.32 Å. Its moments are opposed (a broken-symmetry state), so this isn't a true gap between multiplets."}, {"higher_by_eV": {"HSE06": 0.17}, "net_spin_μB": 3, "structure": "A site of Mo is empty, and around it Se–Se is 3.14 (×3), 3.21 (×2) and 3.24 (×4) Å, against 3.28 and 3.30 Å in the perfect sheet. Its moments are opposed (a broken-symmetry state), so this isn't a true gap between multiplets."}]}, {"charge": -2, "method": "HSE06", "net_spin_μB": 0, "structure": "A site of Mo is empty, and around it Se–Se is 2.32, 3.10 (×4), 3.25 (×2) and 3.52 (×2) Å, against 3.28 and 3.30 Å in the perfect sheet. Of the host's atoms, these have drawn together: Se–Se from 3.30 to 2.32 Å.", "largest_moments_μB": ["Mo -0.67", "Mo 0.67", "Mo 0.38", "Mo -0.38", "Mo 0.36", "Mo -0.36", "Se -0.12"], "one_electron_levels_in_the_gap_eV": {"HSE06": ["0.21: up, filled, 83% on Se, 17% on Mo", "0.29: up, filled, 65% on Mo, 35% on Se", "0.57 (×2): up, filled, 60% on Se, 40% on Mo", "1.55: up, empty, 57% on Mo, 43% on Se", "0.21: down, filled, 83% on Se, 17% on Mo", "0.29: down, filled, 65% on Mo, 35% on Se", "0.57 (×2): down, filled, 60% on Se, 40% on Mo", "1.55: down, empty, 57% on Mo, 43% on Se"], "r²SCAN+rVV10 with spin–orbit coupling": ["0.29: filled", "0.40: filled", "0.59 (×2): filled", "0.63 (×2): filled", "0.99: empty", "1.13 (×2): empty", "1.16: empty"]}, "charge_correction_eV": 2.89, "nearest_atoms": ["Se 1.34 -0.77 1.16", "Se 1.34 -0.77 -1.16", "Se 0.04 2.01 -1.62", "Se -1.72 -1.04 1.63", "Se -1.72 -1.04 -1.63", "Se 0.04 2.01 1.63", "Mo -3.33 -0.09 0.00", "Mo -1.58 2.93 0.00", "Mo -1.73 -2.93 0.00", "Mo 1.67 2.97 0.00", "Mo 1.69 -3.00 0.00", "Mo 3.44 0.04 0.00"], "next_states_found": [{"higher_by_eV": {"HSE06": 0.11}, "net_spin_μB": 2, "structure": "A site of Mo is empty, and around it Se–Se is 3.11, 3.13, 3.18 (×2), 3.30 and 3.38 (×4) Å, against 3.28 and 3.30 Å in the perfect sheet. Its moments are opposed (a broken-symmetry state), so this isn't a true gap between multiplets."}, {"higher_by_eV": {"HSE06": 0.15}, "net_spin_μB": 4, "structure": "A site of Mo is empty, and around it Se–Se is 3.13 (×2), 3.16, 3.20, 3.31 (×3) and 3.37 (×2) Å, against 3.28 and 3.30 Å in the perfect sheet."}]}], "lowest_neutral_shapes_of_the_search": [{"method": "r²SCAN+rVV10, roughly, in the small cell", "above_the_lowest_eV": 0.0, "net_spin_μB": 2, "structure": "A site of Mo is empty, and around it Se–Se is 3.02, 3.20 (×2), 3.29, 3.31 (×2), 3.33 and 3.41 (×2) Å, against 3.30 Å in the perfect sheet."}, {"method": "r²SCAN+rVV10, roughly, in the small cell", "above_the_lowest_eV": 0.16, "net_spin_μB": 0, "structure": "A site of Mo is empty, and around it Se–Se is 2.80 (×2), 3.08 (×2), 3.35 and 3.38 (×4) Å, against 3.30 Å in the perfect sheet."}, {"method": "r²SCAN+rVV10, roughly, in the small cell", "above_the_lowest_eV": 0.2, "net_spin_μB": 2, "structure": "A site of Mo is empty, and around it Se–Se is 2.45, 3.10, 3.13 (×2), 3.16, 3.26, 3.28 and 3.50 (×2) Å, against 3.30 Å in the perfect sheet. Of the host's atoms, these have drawn together: Se–Se from 3.31 to 2.45 Å."}, {"method": "r²SCAN+rVV10, roughly, in the small cell", "above_the_lowest_eV": 0.23, "net_spin_μB": 0, "structure": "One Se lies 0.15 Å along the normal and 0.96 Å sideways from a site of Mo, with 1 Se at 2.36 Å and 2 Mo at 2.56 and 2.59 Å. From it, that site's other neighbours are 4 Se at 3.06, 3.08, 3.11 and 3.18 Å. A site of Se is empty, and around it Mo–Mo is 3.23 Å, against 3.30 Å in the perfect sheet. Those two sites are 2.52 Å apart."}], "run_times": ["r²SCAN+rVV10 single point in our DFT code (48 atoms): 16 s on 4 vCPUs (AMD EPYC).", "r²SCAN+rVV10 rough relaxations of the search, up to eight in turn, in our DFT code, 25 runs (47 atoms): 47 to 866 s each on 4 vCPUs (AMD EPYC).", "relaxations with a learned potential, and not DFT (47 atoms): 7 s on one shared H100.", "relaxations with the learned potential PET-MAD, and not DFT (47 atoms): 83 s on 16 vCPUs (AMD EPYC).", "r²SCAN+rVV10 single point in our DFT code, 7 runs (107 to 108 atoms): 37 to 115 s each on 16 vCPUs (AMD EPYC).", "r²SCAN+rVV10 relaxation in our DFT code, 17 runs (107 atoms): 76 to 309 s each on 16 vCPUs (AMD EPYC).", "HSE06 single point in our DFT code (108 atoms): 18 s on one H200.", "HSE06 relaxation in our DFT code, 15 runs (107 atoms): 12 to 40 s each on one H200.", "HSE06 relaxation in our DFT code, 3 runs (107 atoms): 273 to 751 s each on 16 vCPUs (AMD EPYC).", "HSE06 relaxation in our DFT code (107 atoms): 21 s on one H100.", "HSE06 search for a lower electronic state in our DFT code, 4 runs (107 atoms): 35 to 164 s each on one H200.", "r²SCAN+rVV10 search for a lower electronic state in our DFT code, 7 runs (107 atoms): 206 to 4,925 s each on 16 vCPUs (AMD EPYC, Intel Xeon).", "screened hybrid single point in our DFT code (108 atoms): 23 s on one H200.", "screened hybrid single point with a search for a lower electronic state in our DFT code, 5 runs (107 atoms): 89 to 117 s each on one H200.", "rev-vdW-DF2 single point in our DFT code (108 atoms): 30 s on 16 vCPUs (AMD EPYC).", "rev-vdW-DF2 relaxation with a search for a lower electronic state in our DFT code, 5 runs (107 atoms): 154 to 517 s each on 16 vCPUs (AMD EPYC).", "r²SCAN+rVV10 spin–orbit single point in our DFT code (108 atoms): 14 s on one H200.", "r²SCAN+rVV10 spin–orbit single point with a search for a lower electronic state in our DFT code, 5 runs (107 atoms): 40 to 130 s each on one H200.", "HSE06 search for a lower electronic state in our DFT code (107 atoms): 49 s on one H100.", "HSE06 search for a lower electronic state in our DFT code, 2 runs (107 atoms): 799 to 909 s each on 32 vCPUs (AMD EPYC)."]}